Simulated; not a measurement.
{"material": "HfRh", "space_group": "Pm-3m (221)", "method": "Plane-wave PAW DFT in our DFT code, on a perfect, fully ordered crystal, which may really be disordered, or stable only at another pressure or temperature. The main method, r²SCAN, relaxed it at 0 K within its space group, and searched its primitive cell for a lower electronic or magnetic state. Its Fermi surface is in r²SCAN, PBEsol, LAK (the meta-GGA of Lebeda, Aschebrock and Kümmel), HSE06 and r²SCAN with spin–orbit coupling, all from that structure and any moments, with no further search. Spin–orbit coupling is left out unless it's named. The interpolated bands were cut into sheets at a row of energies, for a thermal mean at 295 K, and Chambers's formula was summed over the electrons' semiclassical orbits on them, without magnetic breakdown. Except in any section on phonons, the scattering isn't calculated. Every state is assumed to have either the same mean free path λ or the same relaxation time, whose size then cancels from the weak-field Hall coefficient.", "definitions": "The Hall tensor R is that of E = (R B) × J, and is negative for electrons. Its mean is a third of its trace. The Hall density is 1/|eR|, from that mean, and counts the carriers only for a single round pocket. ρλ is the resistivity times an equal path, and its mean is that of the mean conductivity. The Hall mobility is the size of the mean R over the mean resistivity, so in an anisotropic metal it mixes directions. It's left out where the anisotropy is extreme, or puts it above the mobility for every choice of axes. The ballistic conductance is per area of the named plane. x lies along a, y in the plane of a and b, and z at right angles to both.", "tests": "Our tests, as shares of a Hall tensor's largest component (or of 0.5e-10 m³/C, if that is more), for assumed scattering: in the main method, finer meshes and sheets moved about 4,000 metals' tensors at 0 K by a median 0.3%, about one in 100 by over 10%, and the worst by 56%. Our own sum over the triangles stands in for the orbits where the usual sheets failed, where ρλ differs over tenfold between directions, or where the tensors at 0 and 295 K lie very far apart. In PBEsol, VASP with BoltzTraP2 repeated 131 cells of up to 8 atoms within a median 2.5% for equal paths and 5% for equal times, though a tenth were over about 20% off, and the worst 73%. The finer settings moved the mean transverse magnetoresistance at 100 T nm by a median 0.3% of itself and up to 20%, where it's over 0.001%. HSE06's k-mesh is twice as coarse as the others', and neither it nor the phonons' meshes were tested.", "lab_check": "Our Hall coefficients missed their lab check, which was fixed beforehand for equal paths. In 15 nonmagnetic compounds at room temperature, two of them silicides and none an aluminide, the main method's differed from the measured ones by a median 59%, with one sign wrong, and 5 of 14 elements' signs were wrong too. For equal times the compounds' differed by 57%, with no sign wrong. With the phonons' own scattering they differed by 39%, with no sign wrong, in the 14 that gave a value. Most of the measurements are of films or were read off figures, and three doubtful ones were left out. Other studies of three of our worst misses, which we looked for only afterwards, differ from those used by up to tenfold and lie nearer to ours, so these figures may overstate our errors up to twofold.", "series": ["The Hf–Rh system: Hall coefficients", "Crystals in Pm-3m with 1 Rh and 1 X in the primitive cell: Hall coefficients", "Crystals in Pm-3m with 1 Hf and 1 X in the primitive cell: Hall coefficients"], "doubts": ["Some of these results are doubtful; see the notes after them."], "with_the_phonons'_scattering": {"method": "The linearised Boltzmann equation was solved at 295 K, at each functional's own 0 K lattice and without spin–orbit coupling, with harmonic phonons and their couplings from density-functional perturbation theory. It leaves out thermal expansion, anharmonicity, defects and all other scattering. The mean free path is ρλ over the resistivity, averaged over three axes.", "no_result": {"r²SCAN": "Its harmonic phonons have imaginary modes, of up to 3.8i meV, beside which the scattering has no converged value.", "PBEsol": "Its harmonic phonons have imaginary modes, of up to 3.3i meV, beside which the scattering has no converged value.", "RPBE": "Its harmonic phonons have imaginary modes, of up to 3i meV, beside which the scattering has no converged value."}}, "Hall_coefficient_at_295_K_for_assumed_scattering_1e-10_m3_C": {"r²SCAN": {"equal_mean_free_paths": -0.818, "equal_relaxation_times": -0.654}, "PBEsol": {"equal_mean_free_paths": -0.903, "equal_relaxation_times": -0.809}, "LAK": {"equal_mean_free_paths": -0.725, "equal_relaxation_times": -0.451}, "HSE06": {"equal_mean_free_paths": -0.772, "equal_relaxation_times": -0.466}, "r²SCAN with spin–orbit coupling": {"equal_mean_free_paths": -0.751, "equal_relaxation_times": -0.522}}, "its_mean_for_equal_paths": {"sign": "All 5 methods with a value have it negative, though they share that assumption.", "range_across_methods_1e-10_m3_C": 0.178, "as_percent_of_their_mean_size": 22.0}, "from_that_mean": {"r²SCAN": {"sign": "as of electrons", "Hall_density_1e22_per_cm3": 7.63, "Hall_density_per_atom": 1.31, "Hall_mobility_for_each_nm_of_path_cm2_V_s": 1.32}, "PBEsol": {"sign": "as of electrons", "Hall_density_1e22_per_cm3": 6.91, "Hall_density_per_atom": 1.19, "Hall_mobility_for_each_nm_of_path_cm2_V_s": 1.46}, "LAK": {"sign": "as of electrons", "Hall_density_1e22_per_cm3": 8.61, "Hall_density_per_atom": 1.48, "Hall_mobility_for_each_nm_of_path_cm2_V_s": 1.16}, "HSE06": {"sign": "as of electrons", "Hall_density_1e22_per_cm3": 8.09, "Hall_density_per_atom": 1.39, "Hall_mobility_for_each_nm_of_path_cm2_V_s": 1.22}, "r²SCAN with spin–orbit coupling": {"sign": "as of electrons", "Hall_density_1e22_per_cm3": 8.31, "Hall_density_per_atom": 1.43, "Hall_mobility_for_each_nm_of_path_cm2_V_s": 1.18}}, "by_band_in_r²SCAN_for_equal_paths": {"about": "The bands near the Fermi level, upwards in energy, but for those with next to no part. Two that a screw axis sticks together on a face of the zone count as one.", "bands": [{"percent_of_the_conductivity": 71.4, "part_of_the_mean_Hall_coefficient_1e-10_m3_C": 0.025}, {"percent_of_the_conductivity": 28.6, "part_of_the_mean_Hall_coefficient_1e-10_m3_C": -0.843}]}, "magnetoresistance": {"about": "The rise of the resistivity in a field, in % and to no finer than 0.001, for equal paths. It depends only on the field times the path. A mean is over fields and currents along x, y and z. These values have no lab check.", "transverse_mean": {"r²SCAN": {"100 T nm": 0.72, "1000 T nm": 21.0}, "PBEsol": {"100 T nm": 0.74, "1000 T nm": 21.0}, "LAK": {"100 T nm": 0.73, "1000 T nm": 21.0}, "HSE06": {"100 T nm": 0.75, "1000 T nm": 21.0}, "r²SCAN with spin–orbit coupling": {"100 T nm": 0.59, "1000 T nm": 20.0}}, "longitudinal_mean": {"r²SCAN": {"100 T nm": 0.39, "1000 T nm": 10.0}, "PBEsol": {"100 T nm": 0.41, "1000 T nm": 10.0}, "LAK": {"100 T nm": 0.37, "1000 T nm": 9.7}, "HSE06": {"100 T nm": 0.41, "1000 T nm": 10.0}, "r²SCAN with spin–orbit coupling": {"100 T nm": 0.23, "1000 T nm": 8.6}}}, "Fermi_surface": {"r²SCAN": {"rho_lambda_1e-16_ohm_m2": 6.21, "mean_speed_1e5_m_s": 6.39, "ballistic_conductance_1e15_S_m2": {"(001)": 1.12, "(110)": 1.21, "(111)": 1.26}}, "PBEsol": {"rho_lambda_1e-16_ohm_m2": 6.16, "mean_speed_1e5_m_s": 6.09, "ballistic_conductance_1e15_S_m2": {"(001)": 1.13, "(110)": 1.22, "(111)": 1.26}}, "LAK": {"rho_lambda_1e-16_ohm_m2": 6.24, "mean_speed_1e5_m_s": 6.4, "ballistic_conductance_1e15_S_m2": {"(001)": 1.1, "(110)": 1.21, "(111)": 1.26}}, "HSE06": {"rho_lambda_1e-16_ohm_m2": 6.34, "mean_speed_1e5_m_s": 7.3, "ballistic_conductance_1e15_S_m2": {"(001)": 1.09, "(110)": 1.19, "(111)": 1.24}}, "r²SCAN with spin–orbit coupling": {"rho_lambda_1e-16_ohm_m2": 6.34, "mean_speed_1e5_m_s": 6.13, "ballistic_conductance_1e15_S_m2": {"(001)": 1.09, "(110)": 1.19, "(111)": 1.24}}}, "at_0_K": {"Hall_coefficient_1e-10_m3_C": {"r²SCAN": {"equal_mean_free_paths": -0.817, "equal_relaxation_times": -0.653}}, "largest_change_of_a_component_with_finer_meshes_and_sheets_in_r²SCAN": {"equal_mean_free_paths": {"1e-10_m3_C": 0.001, "percent_of_the_largest_component": 0.1}, "equal_relaxation_times": {"1e-10_m3_C": 0.002, "percent_of_the_largest_component": 0.4}}}, "copper_calculated_likewise": {"Hall_coefficient_at_295_K_1e-10_m3_C": {"with_the_phonons'_scattering": {"r²SCAN": -0.399, "PBEsol": -0.389, "RPBE": -0.477}, "equal_mean_free_paths": {"r²SCAN": -0.357, "PBEsol": -0.358, "LAK": -0.35, "HSE06": -0.375}, "equal_relaxation_times": {"r²SCAN": -0.452, "PBEsol": -0.453, "LAK": -0.444, "HSE06": -0.472}}, "transverse_magnetoresistance_at_100_T_nm_percent": {"r²SCAN": 0.027, "PBEsol": 0.027, "LAK": 0.027, "HSE06": 0.028}}, "structure_in_r²SCAN": {"conventional_cell": {"lengths_A": [3.2538, 3.2538, 3.2538], "angles_deg": [90.0, 90.0, 90.0]}, "primitive_vectors_A": [[3.2538, 0.0, 0.0], [0.0, 3.2538, 0.0], [0.0, 0.0, 3.2538]], "fractional_sites": [["Hf", 0.0, 0.0, 0.0], ["Rh", 0.5, 0.5, 0.5]]}, "notes_on_the_results": {"doubts": ["In HSE06 the program warned of a possible lower state, with a gap or unpaired spins, though true metals can get that warning too. None was searched for.", "Its lattice has imaginary harmonic phonons at 295 K in r²SCAN, PBEsol and RPBE, of up to 3.8i meV. Whether the real crystal keeps this structure wasn't calculated. In r²SCAN, PBEsol and RPBE the program warned that its phonons hadn't converged with their meshes."]}, "run_times": ["r²SCAN relaxation of the crystal, with a search for lower electronic states, in our DFT code (2 atoms): 20 s on 32 vCPUs (Intel Xeon).", "r²SCAN Fermi sheets at 295 K, with their orbits in a magnetic field, in our DFT code (2 atoms): 159 s on 16 vCPUs (Intel Xeon).", "r²SCAN Fermi sheets at 0 K, with their orbits in a magnetic field, in our DFT code, 2 runs (2 atoms): 27 to 51 s each on 16 vCPUs (Intel Xeon).", "PBEsol Fermi sheets at 295 K, with their orbits in a magnetic field, in our DFT code (2 atoms): 111 s on 16 vCPUs (Intel Xeon).", "LAK Fermi sheets at 295 K, with their orbits in a magnetic field, in our DFT code (2 atoms): 121 s on 16 vCPUs (Intel Xeon).", "HSE06 Fermi sheets at 295 K, with their orbits in a magnetic field, in our DFT code (2 atoms): 124 s on 16 vCPUs (Intel Xeon).", "r²SCAN with spin–orbit coupling Fermi sheets at 295 K, with their orbits in a magnetic field, in our DFT code (2 atoms): 108 s on 16 vCPUs (Intel Xeon).", "r²SCAN phonons and their Hall coefficient, in our DFT code (2 atoms): 303 s on 32 vCPUs (Intel Xeon).", "PBEsol relaxation of the crystal, with a search for lower electronic states, in our DFT code (2 atoms): 18 s on 32 vCPUs (Intel Xeon).", "PBEsol phonons and their Hall coefficient, in our DFT code (2 atoms): 252 s on 32 vCPUs (Intel Xeon).", "RPBE relaxation of the crystal, with a search for lower electronic states, in our DFT code (2 atoms): 25 s on 32 vCPUs (Intel Xeon).", "RPBE phonons and their Hall coefficient, in our DFT code (2 atoms): 65 s on 32 vCPUs (AMD EPYC)."]}